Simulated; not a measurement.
{"formula": "CaRhGe2", "space_group": "Cmcm", "property": "optical response and colour of a metal", "method": {"name": "r²SCAN", "program": "dft", "known_error": "In our tests on 21 metals, its reflectance near 633 nm missed the measured one by 4 percentage points in the median, but by 19 to 28 in copper, TiN and AuAl₂, and in an earlier test by 38 in VN."}, "notes": ["The spectrum is that of independent particles, without local fields or spin–orbit coupling. The free electrons' damping isn't calculated, but taken as 0.1 eV. The transitions between bands are smeared by 0.1 eV, and their lifetimes, which would smooth peaks and dips, are left out.", "A reflectance is a flat surface's at normal incidence, and the colour is that of its mirror reflection in daylight. They and ε are means over polarisations. The film is free-standing and has that mean ε, and the sunlight is AM1.5G. The sphere is far smaller than the wavelength, and a value for a range is a mean over photon energy. The dip is the lowest clear local minimum from 390 to 750 nm, and its place is only rough.", "The lowest plasmon is taken as the first energy at which ε₁ rises through zero with an ε₂ under 2, or under 5 if that zero is sharp. The strongest peak of energy loss can lie far higher. Over 8 eV ε₁ often grazes zero, so the plasmon can be many eV wide, and another zero could have counted. Its energy hasn't been tested against measurement."], "values": {"unscreened_plasma_energy_of_free_electrons_eV": 4.98, "least_unscreened_plasma_energy_over_polarisations_eV": 3.7, "polarisation_of_plasmon_and_onset": "along c", "lowest_plasmon_eV": 14.06, "interband_onset_eV": null, "reflectance_percent": {"450 nm": 41, "550 nm": 47, "633 nm": 55, "650 nm": 55}, "permittivity_at_633_nm": {"ε1": -4.0, "ε2": 13}, "dip_in_reflectance": {"wavelength_nm": 400, "reflectance_percent": 35}, "interband_ε2": {"0.5 eV": 43, "0.75 eV": 28, "1 eV": 30, "1.25 eV": 22, "1.5 eV": 15, "2 eV": 13, "3 eV": 7.5, "5 eV": 6.7}, "plasmonic_quality_−ε1/ε2_at_633_nm": 0.3, "colour_CIELAB": {"L*": 75, "a*": 4, "b*": 10, "C*": 11}, "sunlight_absorbed_by_an_opaque_piece_percent": 41, "daylight_through_a_10_nm_film_percent": 39, "width_of_hyperbolic_range_eV": 0.0, "absorption_of_a_small_sphere_in_water_um2_per_um3": {"400 to 700 nm": 25, "700 to 1350 nm": 7.2}, "mean_interband_ε2_from_800_to_2500_nm": 27}, "structure": {"cell": {"a": 4.391, "b": 17.567, "c": 4.102}, "sites": [["Ca", "4c", 0, 0.1063, 0.25], ["Rh", "4c", 0, 0.3217, 0.25], ["Ge", "4c", 0, 0.4586, 0.25], ["Ge", "4c", 0, 0.7541, 0.25]], "relaxed_in": "r²SCAN", "starting_structure": "a calculated one from the Alexandria database"}, "ground_state": {"method": "r²SCAN", "program": "dft", "energy_above_hull_meV_per_atom": 62, "magnetic_order": "none"}, "notes_on_the_results": {"notes": ["The free electrons' plasma energy is 4.98 eV (5.0 along a, 3.7 along b and 6.0 along c). The plasmon is given for light polarised along c, where the crystal conducts best. That polarisation's ε₁ first rises through zero at 1.84 eV, but with an ε₂ of 13 that is too damped to count as a plasmon. The lowest zero that is sharp, or has little loss, is the plasmon at 14.06 eV.", "For light polarised along c, the ε₂ of the transitions between bands is already over 1 at 0.3 eV, the lowest energy that is looked at, so no onset is given. A clear window, in which it stays under 1 just above the plasmon, is looked for only where the plasmon lies under 5 eV.", "At 633 nm, by axis, ε is −3.4 + 6.1i along a, −8.7 + 17i along b and −0.02 + 17i along c. Depending on the polarisation, it reflects 50% along a, 63% along b and 51% along c, a contrast of 13 points.", "The absorption of a small sphere of it in water has no strong, clear peak between 0.5 and 5 eV, but rises to 62 μm² per μm³ by 5 eV. The sphere's plasmon needs ε₁ near −3.5 and a small ε₂.", "From 3.51 eV to 6.46 eV, ε₁ is negative for one polarisation and positive for another, and that is the widest of several such stretches. But to count as hyperbolic it has to be larger in size than ε₂ in both, and no such range is 0.05 eV wide. Within that stretch it comes nearest at 4.40 eV, where ε is 3.1 + 7.8i along a, −3.0 + 7.8i along b and −1.1 + 6.5i along c."]}, "run_times": {"this_property": ["r²SCAN single point with independent-particle optics (8 atoms, 384 k-points, 192-point k-mesh for the optics, 124 bands, k·p interpolation between the k-points): 2.3 min on 4 vCPUs (Intel Xeon)."]}}